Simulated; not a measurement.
{"formula": "Y5Pt2In4", "space_group": "Pbam", "property": "relaxed structure and formation energy", "method": {"name": "r²SCAN", "program": "dft", "known_error": "On alloys and other crystals with few anions or none in our tests, it missed measured formation enthalpies by 0.05 eV per atom and volumes by 1.5% on average. Its competing phases and elements may have used one too. Put on one zero, their energies agreed within 0.13 meV per atom in nine of ten, but about one magnetic run in fifty ended in another state."}, "notes": ["A learned potential took the relaxation's first steps, and DFT finished it. No distortion of lower symmetry was looked for, except any that an order of spins or orbitals brings, so the crystal may be unstable against one.", "The values with spin–orbit coupling rest on a further run, with no atom moved. All the others leave it out.", "The hull is built from a list of measured and predicted phases of these elements, in the same method. Most of those were relaxed by a learned potential and then loosely by DFT, which in a few left the potential's cell as it was.", "In our tests the cohesive energies of 22 transition metals missed by 0.4 eV per atom on average, and a compound carries its elements' errors in proportion.", "The states at the Fermi level are averaged over about 0.1 eV.", "A label such as Y1 counts that element's sites, in the structure's order.", "The formation energy is relative to hcp Y (ferromagnetic in r²SCAN, unlike the real metal; the moments lower it by about 40 meV per atom), fcc Pt and tetragonal In.", "Our list of phases has no other structure of this formula, so none was compared."], "values": {"formation_energy_eV_per_atom": -0.947, "energy_above_hull_meV_per_atom": 0, "cohesive_energy_eV_per_atom": 4.72, "band_gap_eV": 0.0, "states_at_fermi_level_per_eV_per_atom": 0.54, "unenhanced_sommerfeld_coefficient_mJ_per_K2_per_mol_of_atoms": 1.28, "density_g_per_cm3": 8.0, "volume_Å3_per_atom": 24.4, "magnetic_order": "none", "list_of_orders": [{"order": "parallel spins", "energy_meV_per_magnetic_atom": -2.4}, {"order": "no moments", "energy_meV_per_magnetic_atom": 0}], "formation_energy_with_spin_orbit_eV_per_atom": -0.94, "band_gap_with_spin_orbit_eV": 0.0, "states_at_fermi_level_with_spin_orbit_per_eV_per_atom": 0.52, "dimensions_of_bonding": 3, "is_polar": false, "nearest_neighbours_Å": {"Y–Pt": 2.83, "Pt–In": 2.93, "Y–In": 3.21}, "neighbours": {"Y1": "8 In (4 at 3.22 and 4 at 3.33 Å) and 4 Y (2 at 3.47 and 2 at 3.66 Å) [cuboctahedron]", "Y2": "2 Pt at 2.83 Å (81° apart), 6 In (2 at 3.21, 2 at 3.31 and 2 at 3.41 Å) and 5 Y at 3.47 to 3.68 Å", "Y3": "4 Pt at 2.95 Å, 6 In (2 at 3.33, 2 at 3.35 and 2 at 3.41 Å) and 3 Y (2 at 3.66 and 1 at 3.68 Å)", "Pt": "6 Y (2 at 2.83 and 4 at 2.95 Å) and 3 In (1 at 2.93, 1 at 3.00 and 1 at 3.34 Å)", "In1": "2 Pt at 2.93 and 3.34 Å, 3 In (1 at 3.30 and 2 at 3.66 Å) and 8 Y (2 at 3.31, 4 at 3.33 and 2 at 3.41 Å)", "In2": "1 Pt at 3.00 Å, 8 Y at 3.21 to 3.41 Å and 3 In (1 at 3.30 and 2 at 3.66 Å)"}, "shortest_distances_of_other_pairs_Å": {"Pt–Pt": 3.66}, "lowest_mixture_of_other_formulas": [{"formula": "Y11Pt4In9", "space_group": "Cmmm", "share_of_atoms": 0.935, "formation_energy_eV_per_atom": -0.923, "structure_is_by_analogy": true}, {"formula": "YPtIn", "space_group": "P-62m", "share_of_atoms": 0.039, "formation_energy_eV_per_atom": -1.126, "structure_is_from": "the Materials Project"}, {"formula": "YPt", "space_group": "Pnma", "share_of_atoms": 0.026, "formation_energy_eV_per_atom": -1.351, "structure_is_from": "the Materials Project"}], "energy_above_that_mixture_meV_per_atom": -5}, "structure": {"cell": {"a": 8.072, "b": 18.184, "c": 3.658}, "sites": [["Y", "2a", 0, 0, 0], ["Y", "4g", 0.1149, 0.4155, 0], ["Y", "4g", 0.2418, 0.2209, 0], ["Pt", "4h", 0.0236, 0.3039, 0.5], ["In", "4h", 0.0762, 0.851, 0.5], ["In", "4h", 0.2105, 0.5681, 0.5]], "relaxed_in": "r²SCAN", "before_relaxation": {"source": "a calculated one from the Materials Cloud three-dimensional crystals database, as copied in the data set Massive Atomic Diversity", "space_group": "Pbam", "cell": {"a": 7.971, "b": 18.016, "c": 3.614}, "sites": [["Y", "2a", 0, 0, 0], ["Y", "4g", 0.1164, 0.4162, 0], ["Y", "4g", 0.2428, 0.2208, 0], ["Pt", "4h", 0.0253, 0.3043, 0.5], ["In", "4h", 0.0754, 0.8511, 0.5], ["In", "4h", 0.2103, 0.5683, 0.5]]}}, "notes_on_the_results": {"notes": ["The relaxed crystal is itself among the listed phases, one built by analogy with a form of Tb₅Pt₂In₄.", "This is the lowest state found from seven collinear starts. The list's distances and energies, per magnetic atom, are from rougher runs with fewer k-points, on the structure relaxed from parallel spins. The differences below zero are too small for those runs to tell, and weren't followed up. The atoms that count as magnetic here are 1/5 of the Y."]}, "run_times": {"relaxation_and_ground_state": ["The learned potential PET-MAD, first guess at the structure, which DFT may not use (22 atoms): 11 s on 4 vCPUs (Intel Xeon).", "r²SCAN single point, 8 runs (22 atoms): from 28 s (64 k-points, light settings) to 3.6 min (64 k-points, spin-polarised, light settings) on 4 vCPUs, summing to 8.7 min.", "r²SCAN single point, 2 runs (44 atoms, spin-polarised, light settings): 1.7 min (30 k-points) and 2.0 min (32 k-points) on 16 vCPUs (Intel Xeon).", "r²SCAN single point (44 atoms, 32 k-points, spin-polarised, light settings): 5 s on one H100 GPU.", "r²SCAN relaxation (22 atoms, 80 k-points, 4 steps): 4 s on one H100 GPU.", "r²SCAN single point with band energies (22 atoms, 96 k-points, bands at 118 k-points): 4 s on one H100 GPU.", "r²SCAN single point with density of states (22 atoms, 32 k-points, 256-point k-mesh for the density of states): 17 s on 16 vCPUs (Intel Xeon).", "r²SCAN+SOC single point with density of states (22 atoms, 32 k-points, 256-point k-mesh for the density of states): 95 s on 16 vCPUs (Intel Xeon).", "Together these used 2.1 vCPU-hours and 12 s of an H100."]}}